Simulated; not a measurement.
{"formula": "Nb4FeSi", "space_group": "P4/mcc", "property": "phonon-limited electrical resistivity", "method": {"name": "An attempt at harmonic phonons and their coupling to the electrons by linear response in r²SCAN, without spin–orbit coupling", "program": "dft", "known_error": "In our tests, several metals that have been made had an imaginary phonon in PBEsol, and of the 48 that didn't, three had one in r²SCAN."}, "notes": ["The run wasn't on the structure given, but on the one to which it relaxes again in r²SCAN without moments.", "The remaining notes are on the crystal's structure and ground state.", "A real form can lie above another if it is made at high pressure or temperature. DFT can also misrank two forms, as r²SCAN puts rutile above anatase, and hcp Co above bcc.", "r²SCAN puts the magnetic metals Cr, Fe and Co too low in energy beside many of their compounds, so one that has been made can seem unstable, most of all where that element is among its competing phases.", "r²SCAN can give a metal moments that are too large, or that the real one lacks, and can choose the wrong order."], "values": {"resistivity_300K_microohm_cm": null}, "structure": {"cell": {"a": 6.244, "c": 4.981}, "sites": [["Nb", "8m", 0.1557, 0.3354, 0], ["Fe", "2a", 0, 0, 0.25], ["Si", "2c", 0.5, 0.5, 0.25]], "relaxed_in": "r²SCAN", "starting_structure": "a calculated one from the Materials Project"}, "ground_state": {"method": "r²SCAN", "program": "dft", "energy_above_hull_meV_per_atom": 79, "magnetic_order": "antiferromagnetic"}, "notes_on_the_results": {"notes": ["No value is given. The ground state has moments, which a run in PBEsol didn't keep, and this calculation is of the crystal without them.", "In r²SCAN it has an imaginary harmonic phonon, of 12.0i meV at Γ. The crystal may distort, or be held by its atoms' own motion, or the functional may be wrong. Over the two modes of that frequency, Fe has 85% of the atoms' mean square displacement and Nb 12%. That displacement is 88% in the plane of a and b and 12% along c. Of the mean square motion between Fe and its nearest neighbours (Nb and Fe), 18% is along the bonds and the rest across them.", "The remaining notes are on the crystal's structure and ground state.", "Another structure of this formula, one from Alexandria in space group I422, lies 61 meV per atom below the crystal."]}, "run_times": {"this_property": ["r²SCAN single point, 2 runs (12 atoms): 4 s (48 k-points) and 14 s (448 k-points) on 4 vCPUs (AMD EPYC).", "r²SCAN relaxation (12 atoms, 180 k-points, 7 steps): 10 s on 16 vCPUs (AMD EPYC).", "r²SCAN DFPT electron–phonon coupling with its ground state, Boltzmann resistivity and Eliashberg equations, stopped early after an imaginary phonon (12 atoms, 216 k-points, 8-point q-mesh): 2.2 min on 60 vCPUs (Intel Xeon).", "Together these used 2.3 vCPU-hours."]}}